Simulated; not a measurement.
{"series": "Ions by the loss of O from SO2Iₙ, in the gas", "what_changes": "the number of I ligands, n", "about": "These values are gathered from the members' own records, and the series may have further members that aren't given here. A pair of members is compared in the methods that have both. The methods disagree on it if two put it in opposite orders, each by more than any stated margin, and it's otherwise too close to tell if one is within that margin. Signs are counted likewise. A percentage is null where the mean size is within the margin. Agreement between methods doesn't show that they're right.", "quantities": [{"quantity": "the threshold at 0 K of dissociative attachment, with the electron on what is lost, in eV", "methods_and_checks": ["A threshold is the least energy that an electron has to bring for the parts at rest, with no barrier or resonance calculated, and a negative one means that the step gives out energy. Single points in PySCF, in a triple-zeta basis with diffuse functions (quadruple zeta for CCSD(T)), on ωB97X-D3(BJ) structures, with a shared spin–orbit shift and, unless the value is vertical, zero-point energy. A member may never have been made. Each ion has the lowest form that any start reached. Other isomers weren't searched for, and may lie lower. Thresholds of attachment aren't checked against measurements."], "members": [{"member": "e⁻ + SO2 → SO + O⁻", "ωB97M-V": 4.05, "PBE0-D3(BJ)": 3.94, "r²SCAN-D4": 3.93, "B2GP-PLYP-D3(BJ)": 4.0, "CCSD(T)": 4.12}, {"member": "e⁻ + SO2I2 → SOI2 + O⁻", "ωB97M-V": 2.52, "PBE0-D3(BJ)": 2.6, "r²SCAN-D4": 2.58, "B2GP-PLYP-D3(BJ)": 2.53, "CCSD(T)": 2.56}], "agreement": {"margin": 0.05, "all methods": {"on_each_member's_sign": {"agree": 2, "disagree": 0}, "on_each_pair's_order": {"agree": 1, "disagree": 0}}, "PBE0-D3(BJ) against ωB97M-V": {"on_each_member's_sign": {"agree": 2, "disagree": 0}, "on_each_pair's_order": {"agree": 1, "disagree": 0}, "mean_difference": -0.015, "mean_absolute_difference_as_percent_of_the_mean_size": 2.9, "mean_absolute_difference_in_changes_between_members_as_percent_of_their_mean_size": 12.4}, "r²SCAN-D4 against ωB97M-V": {"on_each_member's_sign": {"agree": 2, "disagree": 0}, "on_each_pair's_order": {"agree": 1, "disagree": 0}, "mean_difference": -0.03, "mean_absolute_difference_as_percent_of_the_mean_size": 2.7, "mean_absolute_difference_in_changes_between_members_as_percent_of_their_mean_size": 11.8}, "B2GP-PLYP-D3(BJ) against ωB97M-V": {"on_each_member's_sign": {"agree": 2, "disagree": 0}, "on_each_pair's_order": {"agree": 1, "disagree": 0}, "mean_difference": -0.02, "mean_absolute_difference_as_percent_of_the_mean_size": 0.9, "mean_absolute_difference_in_changes_between_members_as_percent_of_their_mean_size": 3.9}, "CCSD(T) against ωB97M-V": {"on_each_member's_sign": {"agree": 2, "disagree": 0}, "on_each_pair's_order": {"agree": 1, "disagree": 0}, "mean_difference": 0.055, "mean_absolute_difference_as_percent_of_the_mean_size": 1.7, "mean_absolute_difference_in_changes_between_members_as_percent_of_their_mean_size": 2.0}}}, {"quantity": "the threshold at 0 K of dissociative ionisation, in eV", "methods_and_checks": ["A threshold is the least energy that an electron has to bring for the parts at rest, with no barrier or resonance calculated, and a negative one means that the step gives out energy. Single points in PySCF, in a triple-zeta basis with diffuse functions (quadruple zeta for CCSD(T)), on ωB97X-D3(BJ) structures, with a shared spin–orbit shift and, unless the value is vertical, zero-point energy. A member may never have been made. Each ion has the lowest form that any start reached. Other isomers weren't searched for, and may lie lower. The check that follows covers only the members that are marked as within it. On 16 measured thresholds of dissociative ionisation (of halomethanes, three hydrides and three carbonyls), ωB97M-V is off by a mean of 0.25 eV (2.1%), which passes the limit of 3% that was set beforehand, as do its trends."], "members": [{"member": "e⁻ + SO2 → SO⁺ + O + 2 e⁻", "ωB97M-V": 15.82, "PBE0-D3(BJ)": 15.84, "r²SCAN-D4": 15.99, "B2GP-PLYP-D3(BJ)": 15.69, "CCSD(T)": 15.77}, {"member": "e⁻ + SO2I2 → SOI2⁺ (rearranged) + O + 2 e⁻", "note": "SOI2⁺ has 1 new I–I contact at a bonding distance (3.04 Å). So this value isn't comparable with an intact ion's.", "ωB97M-V": 13.31, "PBE0-D3(BJ)": 13.14, "r²SCAN-D4": 13.21, "B2GP-PLYP-D3(BJ)": 13.08, "CCSD(T)": 13.21}], "agreement": {"margin": 0.05, "all methods": {"on_each_member's_sign": {"agree": 2, "disagree": 0}, "on_each_pair's_order": {"agree": 1, "disagree": 0}}, "PBE0-D3(BJ) against ωB97M-V": {"on_each_member's_sign": {"agree": 2, "disagree": 0}, "on_each_pair's_order": {"agree": 1, "disagree": 0}, "mean_difference": -0.075, "mean_absolute_difference_as_percent_of_the_mean_size": 0.7, "mean_absolute_difference_in_changes_between_members_as_percent_of_their_mean_size": 7.6}, "r²SCAN-D4 against ωB97M-V": {"on_each_member's_sign": {"agree": 2, "disagree": 0}, "on_each_pair's_order": {"agree": 1, "disagree": 0}, "mean_difference": 0.035, "mean_absolute_difference_as_percent_of_the_mean_size": 0.9, "mean_absolute_difference_in_changes_between_members_as_percent_of_their_mean_size": 10.8}, "B2GP-PLYP-D3(BJ) against ωB97M-V": {"on_each_member's_sign": {"agree": 2, "disagree": 0}, "on_each_pair's_order": {"agree": 1, "disagree": 0}, "mean_difference": -0.18, "mean_absolute_difference_as_percent_of_the_mean_size": 1.2, "mean_absolute_difference_in_changes_between_members_as_percent_of_their_mean_size": 4.0}, "CCSD(T) against ωB97M-V": {"on_each_member's_sign": {"agree": 2, "disagree": 0}, "on_each_pair's_order": {"agree": 1, "disagree": 0}, "mean_difference": -0.075, "mean_absolute_difference_as_percent_of_the_mean_size": 0.5, "mean_absolute_difference_in_changes_between_members_as_percent_of_their_mean_size": 2.0}}}, {"quantity": "the threshold at 0 K of dissociative attachment, with the electron on what remains, in eV", "methods_and_checks": ["A threshold is the least energy that an electron has to bring for the parts at rest, with no barrier or resonance calculated, and a negative one means that the step gives out energy. Single points in PySCF, in a triple-zeta basis with diffuse functions (quadruple zeta for CCSD(T)), on ωB97X-D3(BJ) structures, with a shared spin–orbit shift and, unless the value is vertical, zero-point energy. A member may never have been made. Each ion has the lowest form that any start reached. Other isomers weren't searched for, and may lie lower. Thresholds of attachment aren't checked against measurements."], "members": [{"member": "e⁻ + SO2 → SO⁻ + O", "ωB97M-V": 4.39, "PBE0-D3(BJ)": 4.25, "r²SCAN-D4": 4.43, "B2GP-PLYP-D3(BJ)": 4.36, "CCSD(T)": 4.43}, {"member": "e⁻ + SO2I2 → SOI2⁻ + O", "ωB97M-V": 1.15, "PBE0-D3(BJ)": 1.06, "r²SCAN-D4": 1.08, "B2GP-PLYP-D3(BJ)": 1.07, "CCSD(T)": 1.2}], "agreement": {"margin": 0.05, "all methods": {"on_each_member's_sign": {"agree": 2, "disagree": 0}, "on_each_pair's_order": {"agree": 1, "disagree": 0}}, "PBE0-D3(BJ) against ωB97M-V": {"on_each_member's_sign": {"agree": 2, "disagree": 0}, "on_each_pair's_order": {"agree": 1, "disagree": 0}, "mean_difference": -0.115, "mean_absolute_difference_as_percent_of_the_mean_size": 4.2, "mean_absolute_difference_in_changes_between_members_as_percent_of_their_mean_size": 1.5}, "r²SCAN-D4 against ωB97M-V": {"on_each_member's_sign": {"agree": 2, "disagree": 0}, "on_each_pair's_order": {"agree": 1, "disagree": 0}, "mean_difference": -0.015, "mean_absolute_difference_as_percent_of_the_mean_size": 2.0, "mean_absolute_difference_in_changes_between_members_as_percent_of_their_mean_size": 3.4}, "B2GP-PLYP-D3(BJ) against ωB97M-V": {"on_each_member's_sign": {"agree": 2, "disagree": 0}, "on_each_pair's_order": {"agree": 1, "disagree": 0}, "mean_difference": -0.055, "mean_absolute_difference_as_percent_of_the_mean_size": 2.0, "mean_absolute_difference_in_changes_between_members_as_percent_of_their_mean_size": 1.5}, "CCSD(T) against ωB97M-V": {"on_each_member's_sign": {"agree": 2, "disagree": 0}, "on_each_pair's_order": {"agree": 1, "disagree": 0}, "mean_difference": 0.045, "mean_absolute_difference_as_percent_of_the_mean_size": 1.6, "mean_absolute_difference_in_changes_between_members_as_percent_of_their_mean_size": 0.3}}}]}